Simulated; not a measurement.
{"formula": "Zr3Al2", "space_group": "P4/mbm", "property": "Bader charges", "method": {"name": "r²SCAN, with Bader's analysis of the density", "program": "our DFT code", "known_error": "In our tests on over 100 crystals, our DFT code's and VASP's mean charges of an element differed by 0.01 e in the median, and by about 0.3 e at most, in perchlorates, where our DFT code's match a calculation with all the electrons."}, "notes": ["Sites are numbered by element in the order of the structure's list, and are given only where an element's atoms differ by 0.05 e or more.", "A Bader charge is not an oxidation state: in a salt it's usually smaller, and in an alloy it also counts how the atoms share the space.", "Our own script averages the atoms' charges, and gives any maximum of the density on a bond between two like atoms of a non-metal or metalloid to those atoms.", "Electrons between the atoms, as in an electride, count as an atom's unless the density has a maximum there."], "structure": {"cell": {"a": 7.675, "c": 3.485}, "sites": [["Zr", "2a", 0, 0, 0], ["Zr", "4h", 0.1772, 0.6772, 0.5], ["Al", "4g", 0.3798, 0.8798, 0]], "relaxed_in": "r²SCAN", "starting_structure": "a calculated one from the Alexandria database"}, "values": {"mean_charges_e": {"Zr": 0.85, "Al": -1.28}, "charges_of_unlike_sites_e": {"Zr1": 0.72, "Zr2": 0.92}, "mean_basin_volumes_Å3": {"Zr": 19.1, "Al": 22.8}}, "ground_state": {"method": "r²SCAN", "program": "our DFT code", "energy_above_hull_meV_per_atom": 42, "magnetic_order": "none"}, "run_times": {"this_property": ["Our DFT code, r²SCAN single point with Bader charges (10 atoms, 448 k-points): 44 s on 4 vCPUs (Intel Xeon)."]}}